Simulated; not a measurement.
{"material": "amorphous SiO₂/largely crystalline HfO₂ with an oxide layer of 75% Sr and 25% Zr", "family": "dipole layers between amorphous silica and largely crystalline hafnia", "design": {"dopant": "Sr", "codopant": "Zr", "share": 25}, "added_cations_1e14_per_cm2": {"Sr": 5.44, "Zr": 1.81}, "method": "Learned potentials made this structure. NEP89 quenched the two films, and PET-MAD relaxed them, and then, with every mass set to 25 u, melted the middle of the stack at 5000 K, held it at 3200 K for 4.5 ps, cooled it to 1400 K in 9 ps and then to 100 K, and relaxed it. r²SCAN at 500 eV (PAW, Γ point, dipole correction) then relaxed it for up to 12 steps, towards 0.12 eV/Å. Atoms tagged 0 stayed where the potentials put them, and those tagged 2 moved as one body. The undoped stacks' and crystalline oxides' values were calculated beforehand in the DFT code, with the same PAW files. A threshold shift is the vacuum step of a blank, which is the same stack with a layer of HfO₂, less this stack's.", "check_against_measurements": "This method missed its check: for six elements, differences between mean shifts were 0.32 V off, where 0.25 was allowed and predicting no change gives 0.44. That supports a large change's direction, and not its size. The other quantities are unchecked. Measured with Sr alone, in other stacks: the most negative of five caps of unknown dose (Kirsch et al., Applied Physics Letters, 2008), whose shifts were 0.25 to 0.6 V in size (Sivasubramani et al., VLSI Symposium 2007). No measured shift was compared for Zr.", "limits": "There is no silicon channel, gate metal or fixed charge, and the layer was put at the interface by hand. The potentials have no explicit long-range electrostatics. PET-MAD's energies favour large dipoles more than r²SCAN's do, so it probably exaggerates differences between layers. The slab's free faces can set its gap. The melt's height is fixed by an assumed volume for each oxide, which the added thickness mostly repeats.", "note": "This is one small glass. Its step scatters from glass to glass by 0.6 to 1.2 V, depending on the layer, so only the mean of many is a prediction. A state's shares are as the DFT code divides it among the atoms, and another division would give other shares.", "zero_of_the_shifts": "The blank only adds HfO₂ to HfO₂, which should shift nothing, yet its vacuum step lies 0.26 ± 0.05 V from that of the stack with no layer, for an unknown cause. So the zero of these shifts is unsure by about that much, and those from the blank were mostly more negative than the measured ones.", "threshold_shift_of_all_cells_V": {"mean": -1.057, "standard_error": 0.075, "cells": 128, "mean_from_the_stack_with_no_layer": -0.793}, "r2SCAN": {"vacuum_step_hafnia_less_silica_eV": -0.539, "slab_gap_eV": 4.021, "highest_filled_state_shares": {"Si": 0.03, "O": 0.95, "Hf": 0.01, "Zr": 0.0, "Sr": 0.01}, "lowest_empty_state_shares": {"Si": 0.0, "O": 0.4, "Hf": 0.6, "Zr": 0.01, "Sr": 0.0}, "threshold_shift_V": -0.935, "largest_force_left_eV_per_angstrom": 0.581, "dopants": {"Sr": {"effective_coordination_number": 5.7, "oxygen_bond_angstrom": 2.549, "share_of_its_oxygens_on_Si": 0.53, "share_of_its_oxygens_on_Hf": 0.59}, "Zr": {"effective_coordination_number": 5.64, "oxygen_bond_angstrom": 2.098, "share_of_its_oxygens_on_Si": 0.08, "share_of_its_oxygens_on_Hf": 0.92}}, "Si_O_Si_bridges": 43, "oxygens_on_one_Si": 10, "O_O_bonds": 0}, "structure_from_the_learned_potentials": {"cell_angstrom": [10.5, 10.5, 29.0], "elements": "Si Si O O O O O Si O O Si O O O Si O O O Si O O Si Si O O O O Si O O O O Si O Si O Si O Si O O O O O Si O Si Si Si O O Si Si O O O O O O Si O O O O O Si O Si Si O Si O O O O Hf O Hf Hf Hf O O O O O O Hf Hf Hf O O O Hf Hf Hf O O O O O Hf O O O O Hf Hf O O Hf O Hf O O O Hf Hf O O O Hf Hf O O Hf O Hf Hf O Hf O Hf O O O O O O O O O O O O O Zr O O Sr O Sr Sr Sr Zr O O O Sr O O O Sr", "tags": "000111010100000011001001000110110001111011011111100000000101101100010110222122122112112112122112112122221111222212121212121111222122111111112222111111111111111111", "positions_angstrom": [[7.484, 8.54, 6.129], [7.099, 0.85, 6.118], [1.597, 6.34, 5.787], [5.376, 0.2, 11.936], [5.385, 4.42, 11.971], [8.332, 9.707, 11.641], [4.735, 9.194, 8.796], [1.59, 7.938, 10.997], [6.748, 2.186, 5.252], [0.186, 0.55, 11.015], [2.865, 2.581, 6.254], [6.34, 3.605, 7.362], [8.898, 7.745, 6.176], [1.711, 3.65, 5.818], [1.023, 4.974, 6.429], [5.766, 0.5, 7.018], [3.157, 5.554, 12.514], [8.034, 4.601, 11.797], [5.43, 6.338, 5.893], [4.28, 2.982, 5.614], [6.769, 2.363, 11.125], [6.027, 9.98, 8.268], [9.657, 0.68, 7.948], [9.988, 2.954, 11.308], [5.428, 6.012, 7.508], [2.886, 7.628, 7.744], [1.308, 4.886, 8.031], [4.168, 5.299, 11.244], [1.619, 6.548, 10.171], [9.919, 5.189, 6.237], [6.541, 0.279, 9.566], [6.682, 6.122, 16.173], [6.574, 5.019, 8.145], [10.076, 2.051, 8.743], [5.82, 3.424, 5.821], [1.843, 2.294, 10.173], [5.759, 1.158, 10.705], [2.57, 2.509, 13.51], [3.035, 6.924, 13.476], [6.456, 7.503, 5.463], [4.346, 1.752, 10.081], [9.939, 5.103, 9.966], [7.07, 8.876, 7.678], [10.432, 5.253, 12.628], [6.701, 3.994, 11.15], [6.552, 4.646, 9.68], [9.648, 4.556, 11.485], [2.522, 1.662, 14.865], [9.626, 9.79, 10.716], [3.097, 2.569, 7.854], [2.08, 8.963, 5.658], [1.762, 10.338, 6.488], [2.645, 7.499, 6.139], [8.332, 1.097, 7.138], [2.472, 10.2, 7.932], [7.482, 9.965, 5.318], [10.321, 6.966, 8.188], [2.538, 8.988, 10.153], [4.007, 6.961, 5.45], [0.58, 5.868, 9.131], [3.468, 0.336, 14.656], [2.395, 1.121, 5.734], [9.394, 10.031, 9.087], [3.559, 4.274, 10.062], [0.201, 0.15, 6.818], [9.241, 6.435, 7.066], [7.943, 5.784, 7.758], [0.241, 2.01, 10.261], [3.154, 8.936, 8.666], [0.074, 8.48, 10.988], [3.227, 2.807, 9.467], [5.884, 4.93, 5.165], [5.571, 4.18, 21.818], [5.574, 7.68, 21.812], [8.099, 0.686, 22.012], [2.509, 9.511, 18.126], [8.096, 7.685, 22.009], [4.315, 0.68, 23.395], [5.327, 0.584, 19.715], [9.564, 4.182, 23.407], [2.845, 7.677, 22.002], [6.106, 7.873, 17.962], [3.867, 9.005, 16.687], [0.324, 0.693, 21.814], [4.21, 3.974, 18.105], [1.473, 5.734, 20.166], [4.316, 4.178, 23.401], [8.005, 2.208, 18.32], [4.86, 0.382, 16.138], [5.605, 2.432, 23.775], [6.008, 1.732, 15.307], [0.32, 4.18, 21.824], [9.565, 7.683, 23.396], [7.662, 9.424, 17.382], [0.242, 4.224, 19.648], [3.165, 2.426, 23.83], [8.659, 7.799, 17.856], [9.138, 0.141, 18.53], [0.356, 9.435, 23.758], [0.967, 1.216, 15.08], [1.733, 9.431, 22.291], [0.323, 7.679, 21.814], [2.849, 0.683, 22.005], [3.166, 9.428, 23.816], [9.452, 2.557, 19.677], [0.185, 0.844, 19.741], [5.499, 4.057, 19.681], [4.225, 2.354, 19.951], [8.415, 5.938, 23.829], [9.568, 0.684, 23.399], [5.576, 0.69, 21.816], [1.729, 2.43, 22.304], [3.947, 6.101, 16.652], [5.604, 9.431, 23.763], [4.097, 9.401, 19.734], [6.981, 5.933, 22.301], [2.848, 2.471, 18.391], [8.096, 4.183, 22.021], [0.797, 9.315, 17.154], [3.166, 5.933, 23.827], [5.277, 7.796, 19.791], [6.983, 9.435, 22.299], [1.524, 2.453, 20.156], [1.555, 4.118, 18.072], [10.362, 0.484, 16.545], [6.743, 2.341, 20.152], [4.314, 7.678, 23.391], [1.728, 5.927, 22.303], [8.418, 9.434, 23.827], [5.098, 7.53, 15.965], [0.355, 5.935, 23.775], [6.981, 2.434, 22.306], [2.363, 7.588, 18.5], [6.897, 3.952, 18.08], [6.653, 9.421, 20.183], [3.135, 2.439, 16.176], [9.404, 5.358, 18.743], [1.342, 9.697, 20.042], [8.762, 10.025, 15.823], [6.543, 0.659, 17.982], [8.417, 2.433, 23.835], [5.604, 5.932, 23.767], [0.357, 2.43, 23.778], [2.845, 4.179, 22.018], [9.185, 2.202, 16.78], [2.902, 5.73, 18.332], [3.945, 0.732, 18.002], [4.325, 5.929, 19.758], [6.068, 8.339, 11.547], [2.326, 8.052, 12.436], [0.034, 7.674, 19.324], [7.497, 0.479, 13.902], [2.86, 0.478, 12.138], [7.599, 6.096, 18.019], [1.3, 1.1, 18.044], [4.538, 7.472, 13.93], [2.095, 6.551, 14.667], [5.317, 4.009, 15.888], [6.251, 9.405, 15.73], [4.714, 6.682, 10.7], [6.8, 5.971, 19.986], [1.247, 4.453, 14.286]]}, "structure_after_r2SCAN": {"cell_angstrom": [10.5, 10.5, 29.0], "elements": "Si Si O O O O O Si O O Si O O O Si O O O Si O O Si Si O O O O Si O O O O Si O Si O Si O Si O O O O O Si O Si Si Si O O Si Si O O O O O O Si O O O O O Si O Si Si O Si O O O O Hf O Hf Hf Hf O O O O O O Hf Hf Hf O O O Hf Hf Hf O O O O O Hf O O O O Hf Hf O O Hf O Hf O O O Hf Hf O O O Hf Hf O O Hf O Hf Hf O Hf O Hf O O O O O O O O O O O O O Zr O O Sr O Sr Sr Sr Zr O O O Sr O O O Sr", "tags": "000111010100000011001001000110110001111011011111100000000101101100010110222122122112112112122112112122221111222212121212121111222122111111112222111111111111111111", "positions_angstrom": [[7.484, 8.54, 6.129], [7.099, 0.85, 6.118], [1.597, 6.34, 5.787], [5.35, 0.118, 11.763], [5.486, 4.601, 11.99], [8.339, 9.715, 11.47], [4.735, 9.194, 8.796], [1.561, 7.866, 10.981], [6.748, 2.186, 5.252], [0.186, 0.505, 10.95], [2.865, 2.581, 6.254], [6.34, 3.605, 7.362], [8.898, 7.745, 6.176], [1.711, 3.65, 5.818], [1.023, 4.974, 6.429], [5.766, 0.5, 7.018], [3.204, 5.591, 12.519], [8.088, 4.503, 11.832], [5.43, 6.338, 5.893], [4.28, 2.982, 5.614], [6.701, 2.379, 11.102], [6.027, 9.98, 8.268], [9.657, 0.68, 7.948], [9.993, 2.892, 11.33], [5.428, 6.012, 7.508], [2.886, 7.628, 7.744], [1.308, 4.886, 8.031], [4.164, 5.326, 11.214], [1.625, 6.483, 10.162], [9.919, 5.189, 6.237], [6.585, 0.328, 9.503], [7.35, 6.779, 15.057], [6.574, 5.019, 8.145], [10.076, 2.051, 8.743], [5.82, 3.424, 5.821], [1.829, 2.278, 10.09], [5.718, 1.159, 10.621], [3.186, 2.783, 12.444], [3.114, 6.965, 13.421], [6.456, 7.503, 5.463], [4.348, 1.7, 9.926], [9.949, 5.059, 9.986], [7.07, 8.876, 7.678], [10.496, 5.214, 12.653], [6.727, 4.015, 11.147], [6.609, 4.66, 9.681], [9.707, 4.515, 11.521], [2.959, 2.354, 13.941], [9.652, 9.737, 10.601], [3.097, 2.569, 7.854], [2.08, 8.963, 5.658], [1.762, 10.338, 6.488], [2.645, 7.499, 6.139], [8.332, 1.097, 7.138], [2.472, 10.2, 7.932], [7.482, 9.965, 5.318], [10.321, 6.966, 8.188], [2.545, 8.922, 10.163], [4.007, 6.961, 5.45], [0.564, 5.842, 9.129], [3.718, 0.913, 14.192], [2.395, 1.121, 5.734], [9.419, 9.974, 8.997], [3.625, 4.259, 10.045], [0.201, 0.15, 6.818], [9.241, 6.435, 7.066], [7.943, 5.784, 7.758], [0.258, 1.99, 10.243], [3.154, 8.936, 8.666], [0.055, 8.417, 10.874], [3.233, 2.81, 9.463], [5.884, 4.93, 5.165], [5.975, 4.791, 20.748], [5.978, 8.291, 20.741], [8.503, 1.298, 20.942], [2.994, 10.142, 17.067], [8.5, 8.296, 20.939], [4.719, 1.291, 22.325], [5.765, 1.214, 18.676], [9.968, 4.793, 22.337], [3.249, 8.288, 20.932], [6.715, 8.463, 17.006], [4.52, 9.553, 15.859], [0.728, 1.304, 20.743], [4.561, 4.573, 17.066], [1.87, 6.35, 19.085], [4.72, 4.789, 22.33], [8.387, 2.883, 17.246], [5.434, 0.92, 15.219], [6.009, 3.043, 22.705], [6.381, 2.368, 14.336], [0.724, 4.791, 20.754], [9.969, 8.294, 22.326], [8.216, 9.993, 16.45], [0.643, 4.826, 18.627], [3.569, 3.037, 22.759], [9.223, 8.362, 16.797], [9.638, 0.691, 17.474], [0.76, 10.046, 22.688], [1.329, 1.976, 14.048], [2.137, 10.042, 21.22], [0.727, 8.29, 20.743], [3.253, 1.294, 20.934], [3.57, 10.039, 22.746], [9.856, 3.148, 18.582], [0.601, 1.46, 18.698], [5.858, 4.732, 18.608], [4.638, 2.978, 18.937], [8.819, 6.549, 22.758], [9.972, 1.295, 22.328], [5.98, 1.301, 20.746], [2.133, 3.041, 21.233], [4.854, 6.744, 15.975], [6.008, 10.042, 22.692], [4.542, 10.033, 18.694], [7.385, 6.544, 21.23], [3.252, 3.1, 17.391], [8.5, 4.794, 20.951], [1.407, 9.922, 15.891], [3.57, 6.544, 22.756], [5.642, 8.361, 18.731], [7.387, 10.046, 21.229], [1.923, 3.072, 19.107], [1.882, 4.7, 17.023], [10.859, 1.056, 15.519], [7.164, 2.956, 19.062], [4.718, 8.288, 22.32], [2.132, 6.538, 21.233], [8.822, 10.045, 22.757], [5.783, 8.143, 15.066], [0.759, 6.546, 22.704], [7.385, 3.045, 21.235], [2.813, 8.222, 17.458], [7.285, 4.585, 16.997], [7.09, 10.051, 19.114], [3.298, 3.382, 15.159], [9.834, 5.898, 17.621], [1.77, 10.308, 18.956], [9.268, 10.603, 14.862], [7.007, 1.261, 16.927], [8.821, 3.044, 22.764], [6.008, 6.543, 22.697], [0.761, 3.041, 22.707], [3.249, 4.79, 20.948], [9.657, 2.872, 15.729], [3.25, 6.363, 17.089], [4.382, 1.415, 16.949], [4.673, 6.542, 18.68], [6.164, 8.316, 11.341], [2.124, 7.957, 12.486], [0.526, 8.269, 18.302], [8.023, 1.103, 13.033], [2.867, 0.384, 11.914], [8.066, 6.693, 16.962], [1.721, 1.69, 17.01], [4.616, 7.711, 13.401], [2.487, 6.58, 14.847], [5.622, 4.652, 14.697], [6.814, 9.981, 14.729], [4.638, 6.693, 10.574], [7.196, 6.549, 18.94], [0.92, 4.591, 14.736]]}, "run_times": ["melt and quench of 2 cells with the learned potential PET-MAD, 64 runs (162 atoms): 3,407 to 6,170 s each on 4 vCPUs (AMD EPYC).", "r²SCAN relaxation, 128 runs (162 atoms): 111 to 1,262 s each on 16 vCPUs (AMD EPYC, Intel Xeon).", "HSE06 single point, 4 runs (162 atoms): 439 to 702 s each on 16 vCPUs (AMD EPYC)."]}